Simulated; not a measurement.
{"capacitor": "A film of polar (Pca2₁) Hf₀.₅Zr₀.₅O₂ (001), 8 cation planes thick, at the polar bulk's lattice, between Pt(110) electrodes", "model": "It's a periodic stack at 0 K, which starts as one domain with abrupt, coherent interfaces, though the search may move their outermost anions. One slab of the electrode joins the film's top to the next image's bottom, which shorts the capacitor. The cell's area is 79.2 Å², each plane has 6 of the film's cations, and the electrodes are strained onto it. The alloy is one ordered arrangement, with the same composition in every layer, so its gap can differ from a random alloy's. Unless a change is named, the film starts stoichiometric, with each face ending in half of a plane of O, one for each outermost cation. Polarisation is counted from the cubic fluorite's, with every O kept between its two planes of cations.", "method": "Plane-wave PAW DFT in VASP 6.6.1 at 520 eV, with 2 irreducible k-points, Gaussian smearing of 0.15 eV and no spin. For each face the learned potential PET-MAD proposed structures, from a basin-hopping search of the registry and the outermost atoms' places, at one orientation of the electrode. Where it found several low ones, they were ranked by three DFT steps each, in a film of 6 cation planes whose middle was held as in the bulk. The whole stack's atoms and its third cell vector were then relaxed in r²SCAN+rVV10, with PET-MAD proposing the steps. Every other method is a single point on that structure. A barrier is the distance from the Fermi level to the film's band edge, extrapolated to its outermost cations along the straight line of the electrostatic potential at its middle's atoms, whose slope is the field. In a polar (001) fluorite that line is fitted with a tail from each face, which falls to 31% a plane, so its field is the one that the middle would have without the faces' distortions. r²SCAN+rVV10's edges are those of a crystal that repeats the film's middle, on a Γ-centred mesh and without spin–orbit coupling. Each other method's edges are those, moved by its difference from r²SCAN+rVV10 in the bulk. r²SCAN+rVV10, PBEsol, LDA and RPBE, whose gaps are too small, are each self-consistent in the whole stack, as is TASK, whose gap is wider. The values with HSE06's edges keep r²SCAN+rVV10's potential and Fermi level in the stack. The polarisation is the Berry phase of the crystal that repeats the middle, and the displacement field adds the electrons' response to the film's field, by PBEsol's optical permittivity. A layer's offset is null where it lacks a fifth or more of the bulk's anions. A contact is a pair within 1.2 times the sum of its covalent radii, and isn't a bond where anions lie between two metals.", "known_errors": "These ideal interfaces miss our marks against measured ones, which are rough, oxidised and full of defects. Our 52 barriers with HSE06's edges are a mean of 0.6 eV (28%) off, counting three that we couldn't calculate as wholly wrong, and their changes between electrodes 0.47 eV (94%), with 71% of signs right. In GaN the Fermi level always came out too near the valence band, by up to 1.2 eV. In our own tests, HSE06 in the whole stack differed from its edges alone by a mean of 0.15 eV, and by up to 0.7 (25%). An electrode twice as thick moved two stacks' barriers by up to 0.07 eV (3%), and Quantum ESPRESSO matched VASP's PBEsol barriers to a mean of 0.01 eV (under 1%). The barriers' changes on switching also miss our mark. Eight are a mean of 0.7 eV (130%) from measured ones, which is worse than guessing no change. SrRuO₃'s screening length on BaTiO₃ is 2.1 and 3.4 times two measured ones. An electrode twice as thick moved two stacks' changes by 0.05 eV (14 and 10%). Faces of nearly the same energy can have very different barriers, and the search can miss a lower one. Between HfO₂, Hf₀.₅Zr₀.₅O₂ and ZrO₂ on one electrode, beyond the usual shift between those films, 30% of the barriers differed by over 0.25 eV (14% of their mean), and the worst by 2.5 eV, which can reverse the change on switching. So such a difference may come from the face that was found, and not from the film or electrode.", "numerical_checks": "The relaxation took 10 DFT points, and left a largest force of 0.023 eV/Å. With the faces' tails fitted, r²SCAN+rVV10's voltage across the film, as the top's barrier less the bottom's, is 0.82 V, where a plain line gives 0.48. A single point with spin ended with no moment over 0.05 µB. A finer k-mesh moves PBEsol's barriers by up to 0.014 eV (0.4% of its gap), and the voltage across the film from 0.804 to 0.805 V (by 0%).", "doubts": ["The electrode is strained by up to 5.7%."], "the_film's_bulk": {"lattice": "stress-free", "atoms_in_its_cell": 12, "that_cell's_r²SCAN+rVV10_edges_A": [5.245, 5.035, 5.057], "angles_deg": [90.0, 90.0, 90.0], "gaps_eV": {"r²SCAN+rVV10": 4.59, "PBEsol": 4.03, "LDA": 3.97, "RPBE": 4.14, "TASK": 5.33, "HSE06": 5.75}, "the_polar_phase's_r²SCAN+rVV10_polarisation_across_the_film_uC_per_cm2": 54.7, "its_PBEsol_optical_permittivity": 5.22}, "the_electrodes": {"crystal": "fcc Pt", "face": "Pt(110)", "r²SCAN+rVV10_bulk_a_b_c_A": [3.935, 3.935, 3.935], "principal_strains_to_fit_the_film_percent": [-4.0, -5.7], "atomic_planes": 7, "atoms_in_its_first_plane": {"Pt": 8}}, "on_switching": {"about": "The downward state is the upward one inverted. Each polarity has its own lowest interfaces, so these include any change in their bonding or registry, which a real electrode may not follow. The effective screening length is ε₀ times the barrier's change over the displacement field's, and is negative where that bonding outweighs the imperfect screening.", "either_electrode": {"electron_barrier_with_the_polarisation_pointing_away_less_towards_it_eV": {"r²SCAN+rVV10": -0.82, "PBEsol": -0.8, "LDA": -0.8, "RPBE": -0.81, "TASK": -0.86, "the_methods_agree_in_sign": "yes", "PBEsol_on_a_finer_k-mesh": -0.81}, "r²SCAN+rVV10_effective_screening_length_A": -0.056}}, "polarised_upwards": {"outcome": "It stays polar, with 114% of the bulk's polarisation across its middle.", "between_the_outermost_cation_planes_A": 17.48, "barriers_at_the_bottom_and_top_eV": {"HSE06's edges on r²SCAN+rVV10's line-up": {"for_electrons": [2.9, 3.73], "for_holes": [2.87, 2.04]}, "r²SCAN+rVV10": {"for_electrons": [2.48, 3.3], "for_holes": [2.13, 1.31]}, "PBEsol": {"for_electrons": [2.16, 2.96], "for_holes": [1.89, 1.08]}, "LDA": {"for_electrons": [2.11, 2.9], "for_holes": [1.89, 1.09]}, "RPBE": {"for_electrons": [2.22, 3.03], "for_holes": [1.94, 1.13]}, "TASK": {"for_electrons": [2.94, 3.81], "for_holes": [2.4, 1.54]}, "PBEsol_on_a_finer_k-mesh": {"for_electrons": [2.14, 2.95], "for_holes": [1.9, 1.1]}}, "upward_field_in_the_film_MV_per_cm": {"r²SCAN+rVV10": 4.7, "PBEsol": 4.6, "LDA": 4.6, "RPBE": 4.6, "TASK": 4.9}, "r²SCAN+rVV10_in_the_middle": {"upward_polarisation_of_its_structure_at_no_field_uC_per_cm2": 62.3, "upward_displacement_field_uC_per_cm2": 64.5, "strain_across_the_film_percent": -0.4}, "r²SCAN+rVV10_cation_planes_from_the_bottom": {"height_A": [0.0, 2.51, 5.04, 7.56, 10.08, 12.59, 15.08, 17.48], "cations'_offset_above_their_layer's_anions_A": [null, 0.32, 0.33, 0.33, 0.33, 0.34, 0.36, null], "that_offset_in_the_bulk_A": [0.29, 0.29, 0.29, 0.29, 0.29, 0.29, 0.29, 0.29], "states_at_the_Fermi_level_per_eV_and_cation": [0.034, 0.0028, 0.00017, 1.4e-05, 2.1e-05, 0.00027, 0.003, 0.039], "cations'_mean_Bader_charge_e": [2.61, 2.67, 2.67, 2.67, 2.67, 2.67, 2.67, 2.51]}, "r²SCAN+rVV10_interfaces": {"bottom": {"outermost_cations_to_the_electrode's_first_plane_A": 2.86, "that_plane's_buckling_A": 0.56, "outermost_non-metals'_heights_beyond_those_cations_A": {"O": [1.18, 1.19, 1.2, 1.21, 1.34, 1.34]}, "contacts_from_the_film_to_the_electrode": [{"pair": "O–Pt", "per_nm2": 10.1, "shortest_and_mean_A": [1.99, 2.06]}, {"pair": "Hf–Pt", "per_nm2": 8.8, "shortest_and_mean_A": [2.95, 3.42]}, {"pair": "Zr–Pt", "per_nm2": 7.6, "shortest_and_mean_A": [2.96, 3.34]}], "Bader_charge_of_the_electrode's_nearer_half_e_per_nm2": 1.21, "outermost_non-metals'_mean_Bader_charges_e": {"O": -1.1}, "search": "PET-MAD relaxed 192 structures, and DFT tried 4. In J/m² over the chosen one they had 0.00, 0.11, 0.13, 0.21 in r²SCAN+rVV10, roughly, and 0.00, 0.02, 0.06, 0.11 on PET-MAD."}, "top": {"outermost_cations_to_the_electrode's_first_plane_A": 2.31, "that_plane's_buckling_A": 0.53, "outermost_non-metals'_heights_beyond_those_cations_A": {"O": [-0.07, 0.04, 0.23, 0.29, 0.35, 0.55]}, "contacts_from_the_film_to_the_electrode": [{"pair": "O–Pt", "per_nm2": 5.0, "shortest_and_mean_A": [2.09, 2.15]}, {"pair": "Hf–Pt", "per_nm2": 10.1, "shortest_and_mean_A": [2.64, 2.97]}, {"pair": "Zr–Pt", "per_nm2": 12.6, "shortest_and_mean_A": [2.66, 3.18]}], "the_film_is_reconstructed_here": "Its atoms under the outermost cations lie up to 0.5 Å from the bulk's sites.", "Bader_charge_of_the_electrode's_nearer_half_e_per_nm2": -2.64, "outermost_non-metals'_mean_Bader_charges_e": {"O": -1.22}, "search": "PET-MAD relaxed 192 structures, and DFT tried 4. In J/m² over the chosen one they had 0.00, 0.10, 0.07, 0.05 in r²SCAN+rVV10, roughly, and 0.00, 0.02, 0.02, 0.09 on PET-MAD."}}, "r²SCAN+rVV10_structure": {"formula": "O96Hf24Zr24Pt56", "cell_A": [[5.245, 0.0, 0.0], [0.005, 15.105, 0.0], [-1.79, 7.054, 31.77]], "only_these_atoms_are_printed": "those from 0.7 Å inside the outermost cations' planes to 3.7 Å outside", "atoms_x_y_z_A": "Pt 3.77 8.22 -3.14; Pt 1.16 4.29 -3.14; Pt 1.15 8.21 -3.10; Pt 3.78 4.35 -3.08; Pt 1.16 12.09 -2.63; Pt 3.77 0.41 -2.61; Pt 3.80 12.09 -2.59; Pt 1.15 0.43 -2.58; O 1.10 13.79 -1.34; O 3.73 13.82 -1.34; O 1.16 8.85 -1.21; O 3.80 3.65 -1.20; O 3.80 8.63 -1.19; O 1.18 3.90 -1.18; Zr 2.45 2.62 -0.04; Hf 5.09 14.91 -0.01; Hf 5.08 9.83 -0.01; Zr 2.46 12.64 -0.01; Zr 2.45 7.67 0.01; Hf 5.07 4.78 0.05; O 3.32 5.88 0.58; O 3.35 0.84 0.59; O 3.34 10.91 0.60; O 0.68 6.57 0.61; O 0.72 11.60 0.61; O 0.71 1.53 0.63; Hf 0.18 7.45 17.36; O 4.73 5.61 17.41; Zr 2.80 0.01 17.44; Hf 0.16 12.54 17.45; Hf 0.23 2.50 17.51; O 2.12 1.85 17.52; Zr 2.86 4.92 17.53; Zr 2.81 9.92 17.60; O 2.10 6.81 17.71; O 2.04 11.77 17.77; O 4.73 0.64 17.83; O 4.63 10.75 18.03; Pt 2.07 8.03 19.50; Pt 4.88 14.52 19.59; Pt 4.55 3.70 19.79; Pt 1.92 3.77 19.80; Pt 1.90 12.12 19.82; Pt 4.67 7.84 19.86; Pt 4.51 11.78 19.97; Pt 2.21 14.88 20.02; Pt 3.28 5.82 20.98; Pt 0.67 5.79 21.03; Pt 0.64 1.73 21.08; Pt 0.71 9.75 21.16"}}, "notes_on_the_results": {"doubts": ["In this stack, the top electrode's plane 1, counted from the film, rearranged, with atoms 0.5 Å (rms) from its crystal's sites."]}, "run_times": ["r²SCAN+rVV10 relaxation of the film's bulk crystal in VASP (12 atoms): 974 s on 32 vCPUs (AMD EPYC).", "r²SCAN+rVV10, PBEsol, LDA, RPBE, TASK band edges of the film's bulk crystal in VASP (12 atoms): 110 s on 32 vCPUs (AMD EPYC).", "HSE06 band edges of the film's bulk crystal in VASP (12 atoms): 2,856 s on 32 vCPUs (AMD EPYC).", "r²SCAN+rVV10 Berry phases and PBEsol optical permittivity of the film's bulk crystal in VASP (12 atoms): 1,084 s on 32 vCPUs (AMD EPYC).", "r²SCAN+rVV10 relaxation of an electrode's bulk crystal in VASP (4 atoms): 309 s on 16 vCPUs (AMD EPYC).", "search for an interface's structure with the learned potential PET-MAD, 2 runs (128 atoms): 662 to 749 s each on 32 vCPUs (Intel Xeon).", "first relaxation of a capacitor with the learned potential PET-MAD, 8 runs (164 to 200 atoms): 19 to 33 s each on 8 vCPUs (AMD EPYC, Intel Xeon).", "r²SCAN+rVV10 relaxation of a capacitor in VASP, with steps from PET-MAD, 9 runs (164 to 200 atoms): 1,773 to 6,048 s each on 32 vCPUs (AMD EPYC, Intel Xeon).", "r²SCAN+rVV10 single point of a capacitor in VASP, with Bader charges by critic2 (200 atoms): 2,081 s on 32 vCPUs (AMD EPYC).", "PBEsol, LDA, RPBE single points of a capacitor in VASP (200 atoms): 2,192 s on 32 vCPUs (AMD EPYC).", "PBEsol single point of a capacitor in VASP (200 atoms): 3,168 s on 32 vCPUs (AMD EPYC).", "r²SCAN+rVV10 single point of a capacitor with spin in VASP (200 atoms): 2,983 s on 32 vCPUs (AMD EPYC).", "TASK single point of a capacitor in VASP (200 atoms): 1,978 s on 32 vCPUs (AMD EPYC).", "r²SCAN+rVV10 band edges and Berry phase of a crystal that repeats the film's middle in VASP (12 atoms): 82 s on 32 vCPUs (Intel Xeon)."]}